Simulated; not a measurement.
{"formula": "GaOCl", "space_group": "Pmmn", "property": "lattice thermal conductivity", "of": {"temperature_K": 300}, "method": {"name": "the phonons' Boltzmann equation with three-phonon, four-phonon and isotope scattering, and wave-like tunnelling between branches, on forces from r²SCAN+rVV10", "program": "The DFT code, phono3py 4.13 and FourPhonon 1.3, with our own scripts for the force constants", "known_error": "In our test of r²SCAN+rVV10 near 300 K on 14 crystals of layers or chains, and none of molecules, it was typically a factor of 1.4 from the measured value, and mostly too high."}, "notes": ["The crystal is taken as perfectly ordered, and any mixing of its elements on one kind of site, as in a solid solution, would usually lower the conductivity, and greatly if their masses differ widely.", "The conductivity is a mean over directions, for the perfect lattice as it is at 0 K, whether or not that survives to this temperature.", "The force constants were fitted to the forces in 156 randomly displaced supercells, with Born charges found by perturbation theory with r²SCAN.", "Across weak bonds the value is the least sure: in three layered crystals, other random supercells moved it by 11 to 24%, and the ratio of the best direction to the worst by up to 37%.", "The strongest bonds set the cubic forces' share, which says little of a loosely held atom.", "The carriers' medians are weighted by the heat that each mode carries, and that of the free path needn't be the product of the other two. These medians follow whichever modes still carry the heat, so more scattering can raise them.", "The carriers' speed along a direction is only its part that way, and the figures that name no direction are of the mean.", "Branches are counted from the lowest at each wavevector.", "The phonons' mesh has 1,995 wavevectors, and a listed mode's share of the heat is that of all its equivalent wavevectors together. The modes nearest Γ also stand for the longer waves that the mesh misses, so their shares, and those of the lowest frequencies, depend on the mesh.", "Tunnelling between branches is in the conductivity, and is left out of the shares of the heat and of the medians.", "Wavevectors q are in the reciprocal axes of the conventional cell.", "The remaining notes are on the crystal's structure and ground state.", "The gap in r²SCAN+rVV10 is typically 20 to 30% too narrow, by our tests."], "caution": "Some of these results are doubtful; see the notes after them.", "values": {"conductivity_W_per_m_K": 9.5, "conductivity_by_axis_W_per_m_K": {"a": 15, "b": 12, "c": 1.4}, "isotopically_pure_conductivity_W_per_m_K": 9.6, "conductivity_in_100_nm_grains_W_per_m_K": 5.6, "conductivity_by_axis_within_one_100_nm_grain_W_per_m_K": {"a": 8.4, "b": 7.8, "c": 0.63}, "frequency_below_which_heat_is_carried_in_100_nm_grains_cm-1": {"50%": 83, "90%": 269}, "percent_of_heat_by_the_lowest_three_branches_in_100_nm_grains": 67, "lattice_thermal_diffusivity_mm2_per_s": 4.4, "isochoric_heat_capacity_MJ_per_m3_K": 2.16, "heat_carriers": {"median_free_path_nm": 62, "median_speed_km_per_s": 3.4, "median_lifetime_ps": 19, "percent_of_heat_capacity_that_carries_half_the_heat": 0.8}, "heat_carriers_along_the_best_direction": {"median_speed_km_per_s": 3.7, "median_lifetime_ps": 22, "percent_of_heat_capacity_that_carries_half_the_heat": 0.34}, "heat_carriers_along_the_worst_direction": {"median_speed_km_per_s": 1.7, "median_lifetime_ps": 86, "percent_of_heat_capacity_that_carries_half_the_heat": 0.03}, "frequency_below_which_heat_is_carried_cm-1": {"50%": 59, "90%": 232}, "percent_of_heat_by_frequency_cm-1": {"0 to 50": 36, "50 to 100": 38, "100 to 150": 11, "150 to 200": 2, "200 to 250": 5, "250 to 300": 3, "over 300": 5}, "percent_of_heat_by_branch": {"1": 20, "2": 25, "3": 34, "4": 4, "5": 3, "6": 1, "7 to 18": 13}, "modes_that_carry_the_most_heat": [{"branch": 3, "at": "q = (1/19, 1/15, 1/7)", "equivalent_wavevectors": 8, "frequency_cm-1": 55, "speed_km_per_s": 6.2, "lifetime_ps": 40, "percent_of_heat": 4.2}, {"branch": 2, "at": "q = (1/19, 0, 0)", "equivalent_wavevectors": 2, "frequency_cm-1": 23, "speed_km_per_s": 4.1, "lifetime_ps": 290, "percent_of_heat": 4.0}, {"branch": 3, "at": "q = (1/19, 1/15, 0)", "equivalent_wavevectors": 4, "frequency_cm-1": 54, "speed_km_per_s": 6.3, "lifetime_ps": 50, "percent_of_heat": 3.1}, {"branch": 2, "at": "q = (1/19, 0, 1/7)", "equivalent_wavevectors": 4, "frequency_cm-1": 25, "speed_km_per_s": 3.8, "lifetime_ps": 120, "percent_of_heat": 2.6}, {"branch": 3, "at": "q = (1/19, 0, 1/7)", "equivalent_wavevectors": 4, "frequency_cm-1": 38, "speed_km_per_s": 6.0, "lifetime_ps": 36, "percent_of_heat": 2.0}, {"branch": 3, "at": "q = (1/19, 1/15, 2/7)", "equivalent_wavevectors": 8, "frequency_cm-1": 57, "speed_km_per_s": 5.8, "lifetime_ps": 25, "percent_of_heat": 1.9}, {"branch": 3, "at": "q = (2/19, 1/15, 1/7)", "equivalent_wavevectors": 8, "frequency_cm-1": 81, "speed_km_per_s": 5.7, "lifetime_ps": 24, "percent_of_heat": 1.8}, {"branch": 2, "at": "q = (0, 1/15, 1/7)", "equivalent_wavevectors": 4, "frequency_cm-1": 27, "speed_km_per_s": 3.7, "lifetime_ps": 80, "percent_of_heat": 1.7}], "heat_capacity_weighted_anharmonic_linewidth_percent_of_frequency": 3.5, "cubic_forces_at_classical_thermal_displacements_percent_of_harmonic": 15, "four_phonon_percent_of_heat_carrying_phonons_scattering": 10, "tunnelling_percent_of_conductivity": 2}, "structure": {"origin_choice": 2, "cell": {"a": 3.245, "b": 3.725, "c": 7.871}, "sites": [["Ga", "2a", 0.25, 0.25, 0.1141], ["O", "2b", 0.25, 0.75, 0.0497], ["Cl", "2b", 0.25, 0.75, 0.6722]], "relaxed_in": "r²SCAN+rVV10", "starting_structure": "a calculated one from the Alexandria database"}, "ground_state": {"method": "r²SCAN+rVV10", "program": "dft", "energy_above_hull_meV_per_atom": 4, "magnetic_order": "none"}, "notes_on_the_results": {"notes": ["The conductivity would be 12% higher without four-phonon scattering, and 3% lower in the relaxation-time approximation.", "Our own correction for the longest sound waves, which phono3py's mesh samples poorly, gives 10% of the conductivity.", "The grains' walls are taken to scatter every phonon. The conductivity in grains includes 0.20 W/(m K) of tunnelling, which was calculated again with the walls' scattering added to the modes' widths. The values by axis within one grain include tunnelling.", "By the fitted force constants, the lowest optical mode at Γ is 110 cm⁻¹, moving the atoms mostly along b, with 99% of its kinetic energy on Cl; and the lowest mode of the waves that double the cell, at q = (0, 0, 1/2), is 26 cm⁻¹, moving the atoms mostly along b, with 62% of its kinetic energy on Ga, 24% on Cl and 14% on O. Under 40 cm⁻¹ the fit can be off by tens of cm⁻¹, and can hide a weak instability. A mode can be low because its atoms are heavy, so these shares needn't show which atom is held most loosely.", "A separate calculation of its harmonic spectrum, by frozen waves, found no imaginary mode at its own wavevectors."]}, "run_times": {"this_property": ["Drawing of randomly displaced supercells: 1 s on 4 vCPUs (AMD EPYC).", "r²SCAN+rVV10 single point, 156 runs: from 6 s (18 atoms, 12 k-points) to 31 s (30 atoms, 12 k-points) on 4 vCPUs, summing to 32 min.", "r²SCAN+rVV10 single point, 4 runs (30 atoms): from 5 s to 6 s (both of those: 18 k-points) on 16 vCPUs (AMD EPYC), summing to 21 s.", "r²SCAN DFPT permittivity and Born charges with their ground state (6 atoms, 100 k-points, further k-points of its own for the field's response): 15 s on 4 vCPUs (AMD EPYC).", "phono3py and FourPhonon, phonon Boltzmann transport with three-phonon scattering and randomly sampled four-phonon processes, after a fit of force constants to given forces (6 atoms, 1,995 three-phonon q-points): 3.9 min on 16 vCPUs (AMD EPYC).", "Together these used 3.3 vCPU-hours."]}}